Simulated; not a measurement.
{"formula": "CaTa2O6", "space_group": "P4_2/mnm", "property": "phonon spectrum", "method": {"name": "harmonic phonons by finite displacements in r²SCAN", "program": "The DFT code for the forces and phonopy 4.13 for the interpolation, with our own scripts for the force constants and sums", "known_error": "In our tests of r²SCAN on insulators without moments, the highest optical frequency at Γ, without any longitudinal shift, was typically 1.3% from the measured one (91 crystals) and the entropy at 298 K 1.2% (62), with nine in ten within about 6 and 4%, but one soft polar mode was 30% too low."}, "notes": ["The force constants are from frozen waves at 8 distinct wavevectors, on a superlattice that is at least 13 Å across.", "The LO–TO splitting is from Born charges and ε∞ found by perturbation theory with r²SCAN.", "The sums over the modes are given whether or not the crystal survives to each temperature, and leave out anharmonicity and thermal expansion.", "An instability between the calculated wavevectors could be missed, as could a weak one to a uniform strain.", "The Debye temperature is that of a Debye spectrum with the same mean frequency, and can lie far from the usual one, which rests on the sound waves.", "The dispersion's lines are in the reciprocal axes of the conventional cell, and run from Γ up to the wave that doubles the primitive cell. A point with * is interpolated, which is least sure for the lowest branches, and can make a real mode imaginary. At ζ = 0 the longitudinal modes have their shift for that direction.", "The values leave out spin–orbit coupling.", "The remaining notes are on the crystal's structure and ground state.", "In a wide-gap oxide of Ti, V, Nb, Ta, Mo or W, the gap in r²SCAN is typically 0 to 15% below the measured edge of absorption, by our tests."], "values": {"has_imaginary_modes": false, "highest_frequency_cm-1": 881, "optical_frequencies_at_gamma_cm-1": [38, 38, 105, 105, 111, 114, 164, 175, 176, 176, 190, 190, 205, 207, 207, 226, 226, 235, 247, 276, 276, 293, 293, 297, 301, 308, 392, 404, 404, 415, 415, 431, 439, 445, 445, 449, 506, 506, 506, 519, 537, 552, 552, 556, 556, 561, 722, 731, 734, 859, 881], "frequencies_at_zone_boundary_cm-1": {"A": [20, 20, 64, 64, 71, 71, 134, 134, 141, 141, 147, 147, 195, 195, 197, 197, 228, 228, 267, 267, 308, 308, 328, 328, 335, 335, 352, 352, 358, 358, 359, 359, 393, 393, 412, 412, 434, 434, 466, 466, 483, 483, 484, 484, 551, 551, 553, 553, 711, 711, 814, 814, 822, 822], "Z": [28, 28, 56, 56, 89, 89, 119, 119, 126, 126, 158, 158, 175, 175, 186, 186, 222, 222, 233, 233, 234, 234, 275, 275, 289, 289, 312, 312, 404, 404, 410, 410, 415, 415, 444, 444, 448, 448, 499, 499, 502, 502, 550, 550, 550, 550, 559, 559, 723, 723, 732, 732, 876, 876], "M": [31, 31, 44, 44, 72, 72, 94, 94, 147, 147, 148, 148, 194, 194, 233, 233, 234, 234, 279, 279, 298, 298, 328, 328, 329, 329, 335, 335, 349, 349, 362, 362, 395, 395, 417, 417, 444, 444, 446, 446, 481, 481, 500, 500, 549, 549, 552, 552, 712, 712, 810, 810, 827, 827], "X": [66, 66, 110, 110, 110, 110, 127, 127, 133, 133, 152, 152, 185, 185, 202, 202, 235, 235, 252, 252, 267, 267, 294, 294, 310, 310, 317, 317, 362, 362, 365, 365, 407, 407, 407, 407, 460, 460, 469, 469, 501, 501, 530, 530, 559, 559, 606, 606, 695, 695, 811, 811, 842, 842], "R": [80, 80, 88, 88, 116, 116, 136, 136, 147, 147, 170, 170, 177, 177, 185, 185, 205, 205, 245, 245, 262, 262, 278, 278, 325, 325, 331, 331, 361, 361, 371, 371, 403, 403, 428, 428, 445, 445, 478, 478, 504, 504, 534, 534, 545, 545, 606, 606, 695, 695, 816, 816, 835, 835]}, "dispersion_cm-1": {"(ζ, 0, 0)": {"ζ = 0": [0, 0, 0, 38, 38, 105, 108, 111, 114, 164, 175, 176, 176, 190, 198, 205, 207, 226, 226, 235, 247, 268, 276, 292, 293, 297, 301, 308, 361, 392, 404, 404, 415, 415, 431, 439, 445, 445, 449, 506, 506, 519, 537, 546, 551, 556, 556, 561, 722, 731, 734, 799, 859, 881], "ζ = 1/4*": [48, 64, 70, 81, 90, 104, 108, 108, 146, 151, 156, 168, 180, 183, 210, 212, 219, 223, 232, 249, 268, 269, 273, 289, 292, 306, 307, 312, 369, 379, 386, 393, 395, 399, 430, 437, 452, 453, 453, 481, 505, 513, 515, 542, 555, 565, 581, 583, 714, 715, 757, 811, 847, 870], "ζ = 1/2": [66, 66, 110, 110, 110, 110, 127, 127, 133, 133, 152, 152, 185, 185, 202, 202, 235, 235, 252, 252, 267, 267, 294, 294, 310, 310, 317, 317, 362, 362, 365, 365, 407, 407, 407, 407, 460, 460, 469, 469, 501, 501, 530, 530, 559, 559, 606, 606, 695, 695, 811, 811, 842, 842]}, "(ζ, ζ, 0)": {"ζ = 0": [0, 0, 0, 38, 38, 105, 108, 111, 114, 164, 175, 176, 176, 190, 198, 205, 207, 226, 226, 235, 247, 268, 276, 292, 293, 297, 301, 308, 361, 392, 404, 404, 415, 415, 431, 439, 445, 445, 449, 506, 506, 519, 537, 546, 551, 556, 556, 561, 722, 731, 734, 799, 859, 881], "ζ = 1/4": [35, 40, 61, 78, 78, 117, 120, 130, 130, 148, 154, 155, 181, 200, 207, 225, 227, 239, 241, 255, 269, 272, 290, 294, 300, 309, 311, 328, 351, 363, 382, 390, 401, 410, 424, 428, 442, 444, 453, 481, 488, 505, 510, 544, 550, 552, 563, 604, 688, 723, 778, 818, 836, 856], "ζ = 1/2": [31, 31, 44, 44, 72, 72, 94, 94, 147, 147, 148, 148, 194, 194, 233, 233, 234, 234, 279, 279, 298, 298, 328, 328, 329, 329, 335, 335, 349, 349, 362, 362, 395, 395, 417, 417, 444, 444, 446, 446, 481, 481, 500, 500, 549, 549, 552, 552, 712, 712, 810, 810, 827, 827]}, "(0, 0, ζ)": {"ζ = 0": [0, 0, 0, 38, 38, 105, 105, 111, 114, 164, 175, 176, 176, 190, 190, 205, 207, 207, 226, 226, 235, 247, 276, 276, 293, 293, 301, 304, 392, 404, 404, 415, 415, 431, 439, 445, 445, 449, 488, 506, 506, 506, 537, 551, 551, 556, 556, 561, 722, 724, 731, 734, 871, 881], "ζ = 1/4*": [21, 21, 44, 44, 64, 100, 100, 115, 126, 145, 161, 161, 185, 185, 189, 197, 218, 221, 221, 231, 231, 240, 275, 275, 291, 291, 307, 309, 397, 404, 404, 415, 415, 424, 441, 446, 446, 447, 492, 504, 504, 504, 541, 551, 551, 557, 557, 558, 722, 724, 731, 733, 873, 880], "ζ = 1/2": [28, 28, 56, 56, 89, 89, 119, 119, 126, 126, 158, 158, 175, 175, 186, 186, 222, 222, 233, 233, 234, 234, 275, 275, 289, 289, 312, 312, 404, 404, 410, 410, 415, 415, 444, 444, 448, 448, 499, 499, 502, 502, 550, 550, 550, 550, 559, 559, 723, 723, 732, 732, 876, 876]}}, "density_of_states": {"bin_width_cm-1": 50, "percent_of_modes": [2, 8, 9, 9, 8, 9, 8, 8, 10, 6, 6, 6, 1, 1, 3, 1, 4, 1]}, "mean_frequency_cm-1": 359, "mean_frequency_by_element_cm-1": {"Ca": 245, "Ta": 169, "O": 442}, "debye_temperature_of_the_mean_frequency_K": 689, "widest_gap_cm-1": 81, "branch_groups": [{"branches": 48, "range_cm-1": [0, 606], "kinetic_energy_percent": {"O": 63, "Ta": 25, "Ca": 12}}, {"branches": 6, "range_cm-1": [687, 881], "kinetic_energy_percent": {"O": 97}}], "zero_point_energy_meV_per_atom": 66.8, "vibrational_free_energy_meV_per_atom": {"50 K": 67, "100 K": 65, "200 K": 55, "298 K": 38, "600 K": -49, "1000 K": -221}, "vibrational_entropy_J_per_K_mol_atoms": {"50 K": 1.6, "100 K": 5.2, "200 K": 13.1, "298 K": 20.0, "600 K": 34.9, "1000 K": 47.0}, "isochoric_heat_capacity_J_per_K_mol_atoms": {"50 K": 3.1, "100 K": 7.9, "200 K": 15.1, "298 K": 19.0, "600 K": 23.1, "1000 K": 24.2}, "isochoric_specific_heat_at_298_K_J_per_g_K": 0.344, "mean_on_site_force_constant_N_per_m": {"Ca": 166, "Ta": 455, "O": 221}, "rms_displacement_along_one_axis_at_298_K_Å": {"Ca": 0.085, "Ta": 0.071, "O": 0.083}, "rms_displacement_along_one_axis_at_0_K_Å": {"Ca": 0.047, "Ta": 0.029, "O": 0.056}, "rms_displacement_by_axis_at_298_K_Å": {"Ca": {"c": 0.064, "perpendicular to c": 0.094}, "Ta": {"c": 0.056, "perpendicular to c": 0.077}, "O": {"c": 0.076, "perpendicular to c": 0.087}}}, "structure": {"cell": {"a": 4.864, "c": 9.561}, "sites": [["Ca", "2a", 0, 0, 0], ["Ta", "4e", 0, 0, 0.3327], ["O", "4f", 0.3246, 0.3246, 0], ["O", "8j", 0.2874, 0.2874, 0.3084]], "relaxed_in": "r²SCAN", "starting_structure": "a guess, made by putting other elements into another crystal's structure, and relaxing or resizing it with learned potentials"}, "ground_state": {"method": "r²SCAN", "program": "dft", "energy_above_hull_meV_per_atom": 75, "magnetic_order": "none"}, "notes_on_the_results": {"notes": ["The optical frequencies at Γ are without the shift of the longitudinal modes, which takes none above the highest.", "The zone's boundary is listed only where a wave doubles the cell. The softest mode there has 89% of its kinetic energy on Ta, and moves the atoms mostly perpendicular to c. Ta moves furthest.", "The remaining notes are on the crystal's structure and ground state.", "The crystal lies 75 meV per atom above another structure of this formula, a measured one (COD 9012587) in space group Pnma."]}, "run_times": {"this_property": ["r²SCAN single point, 11 runs (18 atoms, 64 k-points): 13 to 30 s each on 4 vCPUs, summing to 3.8 min.", "r²SCAN single point, 49 runs: from 15 s (36 atoms, 32 k-points) to 79 s (72 atoms, 16 k-points) on 16 vCPUs (Intel Xeon), summing to 27 min.", "r²SCAN DFPT permittivity and Born charges with their ground state (18 atoms, 75 k-points, further k-points of its own for the field's response): 16 s on 16 vCPUs (Intel Xeon).", "phonopy, phonon spectrum and thermal properties from given force constants (18 atoms): 3 s on 4 vCPUs (AMD EPYC).", "phonopy, phonon density of states from given force constants (18 atoms): 2 s on 4 vCPUs (AMD EPYC).", "phonopy, phonon dispersion from given force constants (18 atoms): 2 s on 4 vCPUs (AMD EPYC).", "Together these used 7.5 vCPU-hours."]}}